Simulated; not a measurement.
{"formula": "MgZnTe2", "space_group": "P-4m2", "property": "Pockels effect", "method": {"name": "r²SCAN perturbation theory for χ⁽²⁾, the Raman tensors and the Born charges, and r²SCAN+rVV10 finite displacements for the vibrations at Γ, in a clamped cell at 0 K and at low optical frequency", "program": "The DFT code, with our own scripts for combining those by Veithen, Gonze and Ghosez's formula", "known_error": "In our tests on ten bulk crystals with gaps over 1.5 eV in r²SCAN, a main entry was typically 16% from the measured one and 0.6 to 1.3 times it, but three or four times off against films of AlN and GaN, and other entries were rougher."}, "notes": ["r is in Voigt's notation, with x, y and z along a, b and c. Symmetry gives the entries that aren't listed, and all change sign in the inverted crystal.", "Each largest value is over all polarisations of the light and directions of the field. The field's sense, which isn't given, is the one that makes r positive, and its parts' signs follow that.", "A field E changes the refractive index n by −n³rE/2.", "The values leave out spin–orbit coupling.", "The remaining notes are on the crystal's structure and ground state.", "The gap in r²SCAN+rVV10 is typically 20 to 30% too narrow, by our tests.", "With spin–orbit coupling a gap in r²SCAN+rVV10 is usually too narrow, so it needn't be nearer the real one than the gap without."], "caution": "The crystal's structure or ground state is in some doubt; see the notes after the results.", "values": {"largest_r_pm_per_V": 2.92, "largest_n3r_pm_per_V": 45.8, "largest_n3r_over_the_permittivity_along_the_field_pm_per_V": 5.24, "of_the_largest_r": {"light_polarised": "at θ = 58° from z and φ = 0° from x", "field": "at θ = 49° from z and φ = 0° from x", "electrons_part_pm_per_V": 2.92, "ions_part_pm_per_V": 0.0, "clamped_permittivity_along_the_field": 8.74, "vibrations_that_give_most": [{"frequency_cm-1": 249, "part_pm_per_V": -0.09, "kinetic_energy": "83% on Mg and 17% on Te"}, {"frequency_cm-1": 55, "part_pm_per_V": 0.07, "kinetic_energy": "69% on Te, 21% on Zn and 10% on Mg"}, {"frequency_cm-1": 165, "part_pm_per_V": -0.07, "kinetic_energy": "60% on Zn and 40% on Te"}]}, "r_pm_per_V": {"r13": 2.67, "r51": 2.45}, "electrons_parts_pm_per_V": {"r13": 2.5, "r51": 2.56}, "ions_parts_pm_per_V": {"r13": 0.17, "r51": -0.12}, "refractive_indices_for_light_polarised": {"across c": 2.512, "along c": 2.48}}, "structure": {"cell": {"a": 4.409, "c": 6.319}, "sites": [["Mg", "1a", 0, 0, 0], ["Zn", "1c", 0.5, 0.5, 0.5], ["Te", "2g", 0, 0.5, 0.2651]], "relaxed_in": "r²SCAN+rVV10", "starting_structure": "a calculated one, made by putting other elements into a structure from the Materials Project or the Crystallography Open Database and relaxing it with the learned potential PET-OMat"}, "ground_state": {"method": "r²SCAN+rVV10", "program": "dft", "energy_above_hull_meV_per_atom": 21, "magnetic_order": "none"}, "notes_on_the_results": {"notes": ["The electrons' response keeps r²SCAN's own gap, which is about 2.2 eV on its k-mesh, though a mesh can miss the band edges. The cell is clamped, as above its acoustic resonances, so the part that a piezoelectric strain adds is left out.", "The product n³r is largest for about the same light and field as r.", "The ratio of n³r to the clamped permittivity along the field is largest for about the same light and field as r.", "The remaining notes are on the crystal's structure and ground state.", "Another structure of this formula, one from Alexandria in space group I-42d, lies 6 meV per atom below the crystal."]}, "run_times": {"this_property": ["r²SCAN DFPT Raman tensors and χ⁽²⁾ with their ground state (4 atoms, 100 k-points, 486-point k-mesh for the density and further k-points of its own for the field's response): 2.2 min on 16 vCPUs (AMD EPYC).", "r²SCAN+rVV10 finite-difference Γ-point phonons with their ground state (4 atoms, 108 k-points): 22 s on 4 vCPUs (AMD EPYC).", "r²SCAN DFPT permittivity and Born charges with their ground state (4 atoms, 108 k-points, 500-point k-mesh for the density and further k-points of its own for the field's response): 49 s on 4 vCPUs (Intel Xeon 6975P-C).", "Together these used 41 vCPU-minutes."]}}